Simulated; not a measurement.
{"material": "amorphous Zn₀.₈Ta₀.₂O₁.₃ on monolayer WS₂", "family": "amorphous insulators on monolayer channels", "design": {"channel": "WS2", "host": "Zn", "guest": "Ta", "share": 0.2, "nitrogen": 0}, "what": "one periodic stack of amorphous Zn₀.₈Ta₀.₂O₁.₃ and monolayer WS₂, with two interfaces", "formula": "Ta12W12Zn48H8O82S24", "method": "A stack is periodic, with one perfect trigonal prismatic sheet of 12 formula units between the two faces of a film of the insulator. The film was melted and quenched alone by the learned potential PET-MAD, with every mass set to 25 u, and four hydrogens on each face, which extra anions balance (two H₂O in an oxide). Restraints kept it within 21 Å, the anions apart, and each hydrogen on an anion near its face. That potential, with D3's dispersion, laid the sheet on the film and set the stack's height. Then r²SCAN+rVV10 relaxed its atoms for up to about eight steps at Γ, and r²SCAN at one other k-point lined up the sheet and the film's middle by the potentials at their atoms. The insulator's edges are medians over 6 cells of the glass alone, which PET-MAD quenched and r²SCAN relaxed. They are from PBE0 with 1/ε∞ of exact exchange, in one snapshot of PET-MAD's zero-point and 300 K vibrations. The sheet is cut from the 2H crystal, as r²SCAN+rVV10 relaxes that. Its edges are the free sheet's in HSE06, each moved as spin–orbit coupling moves r²SCAN's. The code is our DFT code, but for the crystal, the spin–orbit shifts and the glass's ε∞, which are VASP's.", "check_against_measurements": {"summary": "This method failed its check, against 20 barriers for holes by photoemission on MoS₂ and WS₂ of one or more layers. A change of insulator was 1.31 eV off (root mean square), where 0.5 was allowed and predicting no change gives 1.28. The values were 1.0 eV off, and the worst, one each of TiO₂ and ZnO, 2.5 eV. Three changes of channel on silica were 0.95 eV off, against 0.57. Six conduction edges by internal photoemission were from 0.4 eV too low to 1.4 eV too high. These figures are from before hydrogen was tethered to the anions in the melt. The channel's gap, which the barrier for electrons subtracts, is unchecked, as are the density, the permittivity and the bonds.", "properties": {}}, "caveats": ["The barriers rest on the dipoles of the film's faces, which the potential and the assumed amount of hydrogen set, and the standard errors leave that out. The potential feels no long-range field, and nothing keeps a film unpolarised. So a stack's barriers are for the film's middle, between faces whose own can differ by 2 eV. An insulator that is grown on a sheet may meet it quite differently, and its screening of the sheet's gap isn't included.", "A stack has a gap if r²SCAN gives it over 0.3 eV at its one k-point. The others are averaged in, and the mean is unsound if they are the majority.", "By our own rule, a cell is partly crystallised if its cations' strongest Bragg peak is over half a perfect crystal's. Glassy ones have 0.15 to 0.4 of it, and some lie between.", "The hybrid's gaps of these glasses can miss those of real films by about 2 eV either way. Silica's is 9.9 eV against a measured 8.9 (Afanas'ev and Stesmans, 2000).", "The quick quench leaves defects in some films, such as molecules of water, or silicon with under four anions."], "this_stack": {"electron_barrier_ev": 0.85, "hole_barrier_ev": 1.325, "r2scan_gap_at_one_k_point_ev": 2.308}, "mean_of_all_stacks": {"electron_barrier_ev": 0.797, "hole_barrier_ev": 1.379, "percent_with_a_gap": 100.0}, "partly_crystallised": false, "strongest_bragg_peak_of_the_cations": 0.22, "closest_pair_across_without_hydrogen": {"atoms": "S–O", "angstrom": 2.96}, "hydrogens_on_no_anion": 0, "quench_ps": 15.9, "structure_from_learned_potential": {"lattice_angstrom": [[10.97, 0.0, 0.0], [-5.485, 9.5, 0.0], [0.0, 0.0, 26.573]], "sites_fractional": [["W", 0.2119, 0.6636, 0.0642], ["S", 0.8793, 0.3305, 0.0047], ["S", 0.8782, 0.3304, 0.1219], ["W", 0.3802, 0.9971, 0.0638], ["S", 0.0461, 0.6638, 0.0047], ["S", 0.0434, 0.6628, 0.1221], ["W", 0.2116, 0.1653, 0.0636], ["S", 0.8782, 0.8302, 0.0046], ["S", 0.8788, 0.8316, 0.1222], ["W", 0.3784, 0.4973, 0.0638], ["S", 0.0456, 0.1646, 0.0047], ["S", 0.0451, 0.1633, 0.1226], ["W", 0.5455, 0.8301, 0.0634], ["S", 0.2117, 0.4976, 0.0053], ["S", 0.2123, 0.4973, 0.1234], ["W", 0.545, 0.3306, 0.0631], ["S", 0.2136, 0.9973, 0.0063], ["S", 0.2109, 0.9967, 0.1214], ["W", 0.7118, 0.6636, 0.0634], ["S", 0.3779, 0.3305, 0.0045], ["S", 0.3793, 0.3309, 0.1219], ["W", 0.8792, 0.9977, 0.0632], ["S", 0.5449, 0.6635, 0.0048], ["S", 0.546, 0.6645, 0.1224], ["W", 0.7124, 0.1636, 0.0631], ["S", 0.3782, 0.8299, 0.0051], ["S", 0.3804, 0.8315, 0.1224], ["W", 0.8781, 0.497, 0.0632], ["S", 0.5452, 0.1634, 0.0046], ["S", 0.5468, 0.1648, 0.1216], ["W", 0.0435, 0.8287, 0.0633], ["S", 0.7116, 0.4971, 0.0044], ["S", 0.7113, 0.4968, 0.1222], ["W", 0.0459, 0.3304, 0.0641], ["S", 0.712, 0.9966, 0.0044], ["S", 0.7125, 0.9971, 0.1219], ["O", 0.0646, 0.9868, 0.9091], ["Ta", 0.0004, 0.6558, 0.6352], ["O", 0.9487, 0.0853, 0.2388], ["O", 0.8239, 0.5798, 0.6692], ["O", 0.7391, 0.1572, 0.3367], ["O", 0.4526, 0.0087, 0.2777], ["O", 0.6492, 0.0875, 0.7369], ["O", 0.1606, 0.5708, 0.7963], ["O", 0.9599, 0.395, 0.376], ["O", 0.7785, 0.651, 0.7798], ["O", 0.8855, 0.8671, 0.6113], ["O", 0.1309, 0.4458, 0.2797], ["O", 0.2446, 0.666, 0.4639], ["O", 0.953, 0.5053, 0.4949], ["Zn", 0.9364, 0.6958, 0.7416], ["Zn", 0.0147, 0.4651, 0.7322], ["O", 0.3694, 0.739, 0.5746], ["O", 0.2488, 0.3262, 0.8415], ["Zn", 0.2396, 0.4018, 0.4234], ["O", 0.3092, 0.9817, 0.7298], ["Zn", 0.2518, 0.4585, 0.7899], ["O", 0.4001, 0.0631, 0.5709], ["Zn", 0.4118, 0.1805, 0.7105], ["Ta", 0.4183, 0.3213, 0.8116], ["Zn", 0.5604, 0.184, 0.2362], ["O", 0.5664, 0.6323, 0.6736], ["Zn", 0.3041, 0.507, 0.2371], ["O", 0.2999, 0.4549, 0.62], ["O", 0.8961, 0.7149, 0.4772], ["O", 0.7427, 0.3241, 0.5852], ["O", 0.6974, 0.4404, 0.3829], ["O", 0.9352, 0.1197, 0.7294], ["O", 0.167, 0.4235, 0.7201], ["O", 0.0181, 0.1845, 0.3384], ["Zn", 0.7481, 0.5242, 0.8339], ["Ta", 0.8785, 0.8068, 0.5397], ["Zn", 0.5962, 0.1341, 0.5642], ["Zn", 0.9184, 0.913, 0.2656], ["Ta", 0.3284, 0.1635, 0.3913], ["O", 0.6807, 0.0323, 0.5446], ["Zn", 0.7008, 0.0248, 0.4727], ["O", 0.1384, 0.016, 0.4046], ["O", 0.3461, 0.1916, 0.4676], ["Zn", 0.5729, 0.7176, 0.2797], ["O", 0.2549, 0.5538, 0.3793], ["O", 0.3267, 0.165, 0.3205], ["Zn", 0.9281, 0.3449, 0.5874], ["Zn", 0.7809, 0.069, 0.2696], ["Zn", 0.7644, 0.357, 0.3264], ["O", 0.7017, 0.7758, 0.5339], ["O", 0.171, 0.8451, 0.515], ["Zn", 0.2701, 0.0159, 0.268], ["Zn", 0.3255, 0.5734, 0.6759], ["O", 0.6338, 0.356, 0.2762], ["Zn", 0.3457, 0.1704, 0.6125], ["O", 0.5608, 0.6769, 0.3997], ["O", 0.433, 0.8577, 0.7964], ["Zn", 0.1457, 0.2437, 0.7034], ["O", 0.082, 0.3634, 0.5443], ["O", 0.3036, 0.113, 0.8298], ["O", 0.0698, 0.6555, 0.7082], ["Zn", 0.0132, 0.0541, 0.4477], ["O", 0.8499, 0.7118, 0.2396], ["Zn", 0.6536, 0.2861, 0.4319], ["O", 0.7315, 0.8864, 0.3003], ["Zn", 0.4885, 0.4722, 0.6293], ["O", 0.7828, 0.2168, 0.4469], ["Zn", 0.6152, 0.622, 0.7438], ["Zn", 0.0522, 0.9554, 0.6528], ["Zn", 0.1358, 0.1429, 0.8648], ["O", 0.2554, 0.1962, 0.7473], ["Ta", 0.0865, 0.686, 0.4712], ["O", 0.203, 0.8169, 0.2191], ["O", 0.1743, 0.1518, 0.6443], ["O", 0.2877, 0.2411, 0.5527], ["O", 0.4295, 0.6978, 0.2368], ["Ta", 0.4192, 0.7215, 0.4196], ["O", 0.3688, 0.3524, 0.3902], ["O", 0.5583, 0.4691, 0.5639], ["O", 0.6168, 0.3837, 0.4846], ["O", 0.5608, 0.4022, 0.8576], ["Zn", 0.7548, 0.5769, 0.2972], ["Zn", 0.5515, 0.8265, 0.5447], ["O", 0.8507, 0.4221, 0.7991], ["O", 0.4536, 0.8525, 0.373], ["O", 0.1403, 0.8446, 0.6245], ["O", 0.8254, 0.3219, 0.6972], ["O", 0.3786, 0.4852, 0.48], ["Ta", 0.4402, 0.3715, 0.5092], ["O", 0.015, 0.9049, 0.7231], ["O", 0.5611, 0.5479, 0.3027], ["Zn", 0.3615, 0.8168, 0.257], ["Zn", 0.9684, 0.3368, 0.4845], ["O", 0.2922, 0.3332, 0.2425], ["O", 0.4857, 0.1353, 0.3962], ["Ta", 0.5399, 0.8844, 0.7421], ["O", 0.8364, 0.7325, 0.3573], ["Zn", 0.9999, 0.8327, 0.8596], ["Zn", 0.556, 0.5086, 0.3751], ["O", 0.5265, 0.8452, 0.4712], ["O", 0.0161, 0.9906, 0.5152], ["O", 0.8241, 0.0035, 0.4164], ["Zn", 0.6984, 0.2718, 0.7615], ["O", 0.8874, 0.6454, 0.8838], ["Zn", 0.7092, 0.7971, 0.6435], ["Zn", 0.7399, 0.8364, 0.3718], ["O", 0.6825, 0.9531, 0.6653], ["Ta", 0.109, 0.5444, 0.3317], ["Zn", 0.7626, 0.4732, 0.5358], ["Zn", 0.5265, 0.0356, 0.3439], ["Zn", 0.7065, 0.3838, 0.6522], ["Zn", 0.4481, 0.3451, 0.2816], ["Zn", 0.1076, 0.2335, 0.271], ["O", 0.9341, 0.544, 0.3029], ["O", 0.9407, 0.2063, 0.6298], ["Zn", 0.2288, 0.0464, 0.516], ["O", 0.3842, 0.7521, 0.7031], ["O", 0.0559, 0.6968, 0.4018], ["Zn", 0.0443, 0.8464, 0.3616], ["Ta", 0.8987, 0.1981, 0.3819], ["O", 0.3733, 0.1457, 0.2125], ["Zn", 0.2426, 0.7615, 0.7575], ["O", 0.062, 0.5377, 0.6129], ["O", 0.5033, 0.3028, 0.6549], ["Zn", 0.1424, 0.2643, 0.5923], ["O", 0.0136, 0.9918, 0.8152], ["Ta", 0.8186, 0.1376, 0.6844], ["Zn", 0.8289, 0.6153, 0.4141], ["Zn", 0.0388, 0.7176, 0.2617], ["O", 0.538, 0.2904, 0.7645], ["O", 0.1147, 0.8112, 0.8029], ["O", 0.4408, 0.4869, 0.7759], ["Zn", 0.8722, 0.9297, 0.7642], ["O", 0.2108, 0.7277, 0.3093], ["Ta", 0.1832, 0.9975, 0.7748], ["O", 0.894, 0.6486, 0.5719], ["O", 0.0781, 0.9009, 0.2924], ["Zn", 0.293, 0.859, 0.5766], ["Zn", 0.2378, 0.5463, 0.5673], ["O", 0.0522, 0.2537, 0.4389], ["O", 0.6712, 0.8298, 0.7605], ["O", 0.7148, 0.1539, 0.2226], ["H", 0.8098, 0.6794, 0.2066], ["H", 0.3452, 0.2162, 0.2077], ["H", 0.203, 0.852, 0.186], ["H", 0.7884, 0.2157, 0.1999], ["H", 0.851, 0.6361, 0.9174], ["H", 0.8945, 0.3968, 0.8252], ["H", 0.1288, 0.9922, 0.935], ["H", 0.1393, 0.5955, 0.8285]]}, "structure_after_r2scan": {"lattice_angstrom": [[10.97, 0.0, 0.0], [-5.485, 9.5, 0.0], [0.0, 0.0, 26.573]], "sites_fractional": [["W", 0.2206, 0.6477, 0.0626], ["S", 0.8879, 0.3132, 0.0033], ["S", 0.8876, 0.3148, 0.1212], ["W", 0.3883, 0.9805, 0.0625], ["S", 0.0544, 0.6468, 0.0026], ["S", 0.0518, 0.6456, 0.1209], ["W", 0.2206, 0.1485, 0.0622], ["S", 0.8866, 0.8142, 0.0033], ["S", 0.8881, 0.8145, 0.1211], ["W", 0.3879, 0.4813, 0.0623], ["S", 0.0541, 0.149, 0.0034], ["S", 0.0549, 0.1477, 0.1219], ["W", 0.5547, 0.8143, 0.0626], ["S", 0.2207, 0.481, 0.0036], ["S", 0.2216, 0.4816, 0.122], ["W", 0.5533, 0.3138, 0.0618], ["S", 0.2224, 0.981, 0.0039], ["S", 0.2195, 0.9802, 0.1204], ["W", 0.7205, 0.6473, 0.0623], ["S", 0.3869, 0.3146, 0.0027], ["S", 0.3879, 0.3151, 0.1208], ["W", 0.888, 0.9817, 0.0624], ["S", 0.5544, 0.6479, 0.0033], ["S", 0.5545, 0.6474, 0.1217], ["W", 0.7206, 0.147, 0.0624], ["S", 0.3879, 0.8138, 0.0035], ["S", 0.3881, 0.8143, 0.1217], ["W", 0.887, 0.4806, 0.0617], ["S", 0.5543, 0.147, 0.0031], ["S", 0.5539, 0.148, 0.1211], ["W", 0.0533, 0.8126, 0.0617], ["S", 0.7201, 0.4807, 0.0029], ["S", 0.7204, 0.48, 0.1212], ["W", 0.0548, 0.3142, 0.0628], ["S", 0.721, 0.9808, 0.0033], ["S", 0.7214, 0.9808, 0.1218], ["O", 0.0714, 0.9969, 0.9092], ["Ta", 0.991, 0.6626, 0.635], ["O", 0.9539, 0.0927, 0.2396], ["O", 0.813, 0.5834, 0.6681], ["O", 0.7466, 0.1682, 0.3361], ["O", 0.4492, 0.0183, 0.2808], ["O", 0.6349, 0.0925, 0.7328], ["O", 0.1389, 0.5648, 0.7877], ["O", 0.9709, 0.4005, 0.3788], ["O", 0.7632, 0.6436, 0.7795], ["O", 0.8807, 0.866, 0.6099], ["O", 0.1364, 0.4538, 0.2821], ["O", 0.2432, 0.6581, 0.4659], ["O", 0.9484, 0.5033, 0.4957], ["Zn", 0.9247, 0.6966, 0.7432], ["Zn", 0.0253, 0.476, 0.7189], ["O", 0.3731, 0.7331, 0.575], ["O", 0.232, 0.33, 0.8369], ["Zn", 0.2397, 0.4117, 0.4277], ["O", 0.294, 0.9807, 0.7298], ["Zn", 0.241, 0.4621, 0.784], ["O", 0.4001, 0.0562, 0.5756], ["Zn", 0.4083, 0.1796, 0.7116], ["Ta", 0.4062, 0.3261, 0.8108], ["Zn", 0.5583, 0.1892, 0.2365], ["O", 0.5607, 0.6348, 0.6708], ["Zn", 0.3119, 0.5206, 0.2406], ["O", 0.306, 0.4593, 0.612], ["O", 0.9059, 0.7226, 0.4757], ["O", 0.7413, 0.3248, 0.5863], ["O", 0.7022, 0.4454, 0.3806], ["O", 0.9308, 0.1294, 0.7296], ["O", 0.177, 0.4372, 0.7107], ["O", 0.0211, 0.1869, 0.3386], ["Zn", 0.7295, 0.5247, 0.8374], ["Ta", 0.8766, 0.8084, 0.5382], ["Zn", 0.5968, 0.1326, 0.5675], ["Zn", 0.9242, 0.9229, 0.2698], ["Ta", 0.3369, 0.1685, 0.3967], ["O", 0.6857, 0.0362, 0.5452], ["Zn", 0.7016, 0.0284, 0.4731], ["O", 0.1465, 0.0207, 0.4068], ["O", 0.3603, 0.1769, 0.4724], ["Zn", 0.5742, 0.7311, 0.2847], ["O", 0.2638, 0.5593, 0.3805], ["O", 0.3333, 0.1986, 0.3269], ["Zn", 0.9339, 0.3569, 0.5869], ["Zn", 0.7866, 0.0766, 0.2703], ["Zn", 0.7636, 0.3606, 0.3229], ["O", 0.7008, 0.7776, 0.5288], ["O", 0.1734, 0.8389, 0.5173], ["Zn", 0.2793, 0.0414, 0.2777], ["Zn", 0.3276, 0.5909, 0.6624], ["O", 0.6363, 0.3684, 0.2733], ["Zn", 0.3436, 0.1714, 0.612], ["O", 0.5658, 0.6793, 0.4069], ["O", 0.4199, 0.8532, 0.7911], ["Zn", 0.1457, 0.2527, 0.6995], ["O", 0.0802, 0.3653, 0.5425], ["O", 0.2876, 0.1166, 0.8287], ["O", 0.062, 0.6685, 0.7074], ["Zn", 0.0164, 0.0565, 0.4491], ["O", 0.8564, 0.7217, 0.2439], ["Zn", 0.6596, 0.2931, 0.431], ["O", 0.7389, 0.8963, 0.3038], ["Zn", 0.4879, 0.4715, 0.6283], ["O", 0.7829, 0.2193, 0.4463], ["Zn", 0.6055, 0.6228, 0.742], ["Zn", 0.0483, 0.9603, 0.6521], ["Zn", 0.1241, 0.1479, 0.8624], ["O", 0.2455, 0.1971, 0.7446], ["Ta", 0.0853, 0.6828, 0.4729], ["O", 0.1964, 0.7928, 0.2148], ["O", 0.1697, 0.1554, 0.6414], ["O", 0.2873, 0.2374, 0.5505], ["O", 0.4344, 0.7114, 0.2399], ["Ta", 0.424, 0.7268, 0.42], ["O", 0.386, 0.3606, 0.4105], ["O", 0.554, 0.454, 0.5626], ["O", 0.6212, 0.3991, 0.48], ["O", 0.5382, 0.4071, 0.8599], ["Zn", 0.7566, 0.5864, 0.3002], ["Zn", 0.5546, 0.8328, 0.5446], ["O", 0.8103, 0.4017, 0.816], ["O", 0.4666, 0.8518, 0.37], ["O", 0.1354, 0.8499, 0.623], ["O", 0.8251, 0.3319, 0.7011], ["O", 0.3632, 0.4884, 0.4909], ["Ta", 0.4379, 0.3679, 0.5065], ["O", 0.0001, 0.9076, 0.7221], ["O", 0.5618, 0.5591, 0.3078], ["Zn", 0.3577, 0.8259, 0.2584], ["Zn", 0.963, 0.3348, 0.4844], ["O", 0.2974, 0.3452, 0.2416], ["O", 0.4904, 0.1364, 0.3952], ["Ta", 0.5299, 0.8874, 0.7366], ["O", 0.8448, 0.7404, 0.3587], ["Zn", 0.9919, 0.8394, 0.8598], ["Zn", 0.557, 0.5101, 0.3788], ["O", 0.5181, 0.8571, 0.4715], ["O", 0.0205, 0.9922, 0.5162], ["O", 0.8277, 0.0085, 0.4179], ["Zn", 0.6924, 0.2748, 0.7651], ["O", 0.864, 0.6593, 0.8859], ["Zn", 0.708, 0.8027, 0.6443], ["Zn", 0.7449, 0.8398, 0.3749], ["O", 0.6813, 0.9593, 0.6647], ["Ta", 0.1124, 0.5519, 0.334], ["Zn", 0.7518, 0.4695, 0.5372], ["Zn", 0.5371, 0.0382, 0.3444], ["Zn", 0.703, 0.3853, 0.6531], ["Zn", 0.4551, 0.3632, 0.281], ["Zn", 0.113, 0.2441, 0.2713], ["O", 0.9381, 0.5475, 0.3048], ["O", 0.9369, 0.2153, 0.6308], ["Zn", 0.2299, 0.038, 0.5198], ["O", 0.3808, 0.7636, 0.6945], ["O", 0.0615, 0.6961, 0.4027], ["Zn", 0.0535, 0.8501, 0.3636], ["Ta", 0.9036, 0.2026, 0.3824], ["O", 0.3674, 0.1449, 0.2151], ["Zn", 0.232, 0.7685, 0.7564], ["O", 0.0507, 0.5411, 0.6171], ["O", 0.499, 0.3015, 0.6556], ["Zn", 0.1427, 0.27, 0.5901], ["O", 0.9981, 0.9941, 0.8149], ["Ta", 0.8138, 0.1461, 0.6849], ["Zn", 0.8352, 0.6165, 0.4138], ["Zn", 0.0449, 0.7265, 0.2633], ["O", 0.5281, 0.2923, 0.7661], ["O", 0.1009, 0.815, 0.8026], ["O", 0.4304, 0.4893, 0.7737], ["Zn", 0.8591, 0.9361, 0.7632], ["O", 0.2131, 0.7373, 0.3132], ["Ta", 0.1678, 0.0014, 0.7734], ["O", 0.8861, 0.648, 0.5703], ["O", 0.088, 0.9118, 0.2944], ["Zn", 0.293, 0.8508, 0.5805], ["Zn", 0.2725, 0.5437, 0.5473], ["O", 0.0549, 0.2555, 0.4396], ["O", 0.659, 0.8311, 0.7574], ["O", 0.7107, 0.1542, 0.2238], ["H", 0.8191, 0.692, 0.2104], ["H", 0.3417, 0.2168, 0.2089], ["H", 0.2076, 0.8695, 0.1936], ["H", 0.7836, 0.2143, 0.2004], ["H", 0.8228, 0.6617, 0.9176], ["H", 0.835, 0.3615, 0.8436], ["H", 0.1529, 0.0072, 0.927], ["H", 0.0921, 0.5701, 0.8177]]}, "definitions": "The barrier for holes is the channel's valence edge less the insulator's, and that for electrons is the insulator's conduction edge less the channel's. By our own rule, the glass's valence edge passes over one filled level for every 20 anions, which in oxides usually puts it 0.2 to 0.7 eV under the highest, and with nitrogen can put it further. Its conduction edge passes over up to as many empty levels that are spread over fewer than ten atoms.", "run_times": ["r²SCAN and HSE06 on the channel in our DFT code, 2 runs (3 to 12 atoms): 22 to 28 s each on 16 vCPUs (AMD EPYC, Intel Xeon).", "melt, quench and vibrations of the glass with PET-MAD, 6 runs (115 atoms): 2,824 to 3,117 s each on 4 vCPUs (AMD EPYC).", "r²SCAN relaxation of the glass in our DFT code, 6 runs (115 atoms): 147 to 1,244 s each on 16 vCPUs (AMD EPYC, Intel Xeon).", "levels of the glass in our DFT code, once with HSE06 and twice with dielectric-dependent PBE0, 6 runs (115 atoms): 307 to 850 s each on 16 vCPUs (AMD EPYC, Intel Xeon).", "melt and quench of the film with PET-MAD, 16 runs (150 atoms): 2,291 to 3,642 s each on 4 vCPUs (AMD EPYC).", "relaxation of the sheet on the film with PET-MAD and D3, 16 runs (186 atoms): 314 to 884 s each on 4 vCPUs (AMD EPYC, Intel Xeon).", "r²SCAN+rVV10 relaxation of the stack in our DFT code, 16 runs (186 atoms): 72 to 226 s each on 16 vCPUs (AMD EPYC, Intel Xeon)."]}